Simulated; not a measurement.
{"formula": "Mg3In", "space_group": "P6_3/mmc", "property": "surface energy and work function", "of": {"face": "(0 0 0 1)", "termination": "Mg3In, with Mg3In at 2.59 Å beneath it as cut"}, "method": {"name": "r²SCAN on a slab", "program": "dft", "known_error": "In our r²SCAN tests, work functions were 0.2 eV too low on average and up to 0.7 (37 faces of 16 crystals), and five elements' mean surface energies within 21% of measurement; compounds' are untested."}, "notes": ["The surface stress is rough: in our test on one face of a metal, it went from 0.8 to 1.9 N/m with the mesh and the thickness.", "The cut breaks 17.5 Mg–In (3.16 Å) and 17.5 Mg–Mg (3.16 Å) bonds per nm², for the two new faces together.", "The slab is bare and stoichiometric. A learned potential (PET-OMat) chose its cut and starting positions, from which r²SCAN relaxed it. A reconstruction may have been missed, and no other thickness was tried."], "caution": "Some of these results are doubtful; see the notes after them.", "values": {"surface_energy_J_per_m2": 0.52, "work_function_eV": 3.66, "tensile_surface_stress_averaged_over_directions_N_per_m": 0.9, "outer_atoms_move_out_from_slab_middle_A": {"Mg": -0.03, "In": -0.08}}, "structure": {"cell": {"a": 6.3, "c": 5.172}, "sites": [["Mg", "6h", 0.8329, 0.6658, 0.25], ["In", "2c", "1/3", "2/3", 0.25]], "relaxed_in": "r²SCAN", "starting_structure": "a calculated one from the Materials Project", "slab": {"atoms": 24, "thickness_A": 15.5, "surface_cell": {"a": 6.3, "b": 6.3, "gamma": 120.0}}}, "ground_state": {"method": "r²SCAN", "program": "dft", "energy_above_hull_meV_per_atom": 0, "magnetic_order": "none"}, "notes_on_the_results": {"notes": ["The final run, on a finer mesh than the relaxation's, leaves forces of up to 0.09 eV/Å, so the moves are rough."]}, "run_times": {"this_property": ["The learned potential PET-OMat, first guess at the structure, which DFT may not use (8 atoms): 7 s on 4 vCPUs (AMD EPYC).", "The learned potential PET-OMat, screening and relaxations of candidate slabs, 3 runs (at most 112 atoms): from 39 s (1 face) to 2.1 min (12 faces) on 16 vCPUs (Intel Xeon), summing to 3.5 min.", "r²SCAN relaxation in a fixed cell, 5 runs (24 atoms, cell with vacuum): from 13 s to 23 s (both of those: 36 k-points, 4 steps) on 16 vCPUs (AMD EPYC), summing to 94 s.", "r²SCAN single point, 5 runs (24 atoms, cell with vacuum): from 11 s to 26 s (both of those: 81 k-points) on 16 vCPUs (AMD EPYC), summing to 99 s.", "r²SCAN single point, 3 runs (8 atoms): from 17 s (1,053 k-points) to 52 s (1,188 k-points) on 4 vCPUs (AMD EPYC), summing to 1.8 min.", "Together these used 1.9 vCPU-hours.", "These runs were for 5 cuts of its faces together."]}}